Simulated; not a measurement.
{"material": "amorphous SiO₂/largely crystalline HfO₂ with an oxide layer of Po, at 10.9×10¹⁴ cations/cm²", "family": "thinner and thicker dipole layers between amorphous silica and largely crystalline hafnia", "design": {"dopant": "Po", "codopant": null, "share": 50, "cations": 12}, "added_cations_1e14_per_cm2": {"Po": 10.88}, "method": "Learned potentials made this structure. NEP89 quenched the two films, and PET-MAD relaxed them, and then, with every mass set to 25 u, melted the middle of the stack at 5000 K, held it at 3200 K for 4.5 ps, cooled it to 1400 K in 9 ps and then to 100 K, and relaxed it. r²SCAN at 500 eV (PAW, Γ point, dipole correction) then relaxed it for up to 12 steps, towards 0.12 eV/Å. Atoms tagged 0 stayed where the potentials put them, and those tagged 2 moved as one body. The undoped stacks' and crystalline oxides' values were calculated beforehand in the DFT code, with the same PAW files. A threshold shift is the vacuum step of a blank, which is the same stack with a layer of HfO₂, less this stack's. The blank's layer has as many cations as this one. What HSE06 adds to the blank is taken from a blank with eight. No cell was tested for whether bonds still join the silica to the hafnia.", "check_against_measurements": "At this dose the method failed its check. With La, Al and Y, mean shifts from the blank were 0.37 V off, where predicting no shift gives 0.29, though the three came out in the measured order. From the stack with no layer, which wasn't the check's zero, they were 0.20 V off. The measured values were interpolated or scaled from other doses, and the other elements and quantities are unchecked at this one. No measured shift was compared for Po.", "limits": "There is no silicon channel, gate metal or fixed charge, and the layer was put at the interface by hand. The potentials have no explicit long-range electrostatics. PET-MAD's energies favour large dipoles more than r²SCAN's do, so it probably exaggerates differences between layers. The slab's free faces can set its gap. The melt's height is fixed by an assumed volume for each oxide, which the added thickness mostly repeats.", "note": "This is one small glass. Its step scatters from glass to glass by 0.6 to 1.2 V, depending on the layer, so only the mean of many is a prediction. A state's shares are as the DFT code divides it among the atoms, and another division would give other shares.", "zero_of_the_shifts": "The blank only adds HfO₂ to HfO₂, which should shift nothing, yet its vacuum step lies 0.41 ± 0.05 V from that of the stack with no layer, for an unknown cause. So the zero of these shifts is unsure by about that much, and those from the blank were mostly more negative than the measured ones.", "threshold_shift_of_all_cells_V": {"mean": -0.994, "standard_error": 0.062, "cells": 125, "mean_from_the_stack_with_no_layer": -0.578}, "r2SCAN": {"vacuum_step_hafnia_less_silica_eV": -1.342, "slab_gap_eV": 1.446, "highest_filled_state_shares": {"O": 0.33, "Si": 0.0, "Hf": 0.01, "Po": 0.65}, "lowest_empty_state_shares": {"O": 0.49, "Si": 0.01, "Hf": 0.03, "Po": 0.47}, "threshold_shift_V": -1.449, "largest_force_left_eV_per_angstrom": 0.324, "dopants": {"Po": {"effective_coordination_number": 4.11, "oxygen_bond_angstrom": 2.129, "share_of_its_oxygens_on_Si": 0.33, "share_of_its_oxygens_on_Hf": 0.56}}, "Si_O_Si_bridges": 40, "oxygens_on_one_Si": 16, "O_O_bonds": 1}, "structure_from_the_learned_potentials": {"cell_angstrom": [10.5, 10.5, 31.0], "elements": "O O O O O O Si O O O O Si O Si O O O O O O Si Si O O O Si O O Si Si O O Si O O O Si Si O O O Si O Si O Si O O O O O Si Si Si O O Si Si O Si O Si O Si O O O Si O O O Si O Hf Hf O O Hf O Hf Hf O O Hf O O Hf O O O O O Hf Hf Hf O O O O O O Hf O Hf O O O Hf O Hf O Hf Hf Hf O O Hf O O O O O O Hf O O O O O O O O Hf O O O Hf Hf O O Hf Hf O O O Po O Po O O O O Po O Po O Po Po Po Po O O Po O O O O Po Po O O O O O O O O Po O O", "tags": "011100101001001010101011100101000010110010110100011001110010010011011101122211221122222221111111222122221222111221111121211112221121122121222111111111111111111111111111111111111111", "positions_angstrom": [[5.513, 0.102, 5.54], [9.254, 0.849, 9.744], [10.347, 5.967, 12.263], [7.906, 6.968, 12.576], [1.048, 9.253, 6.303], [4.401, 6.578, 8.428], [4.371, 3.494, 9.678], [0.268, 1.223, 5.499], [2.994, 9.188, 13.352], [9.171, 1.807, 7.485], [7.974, 6.078, 5.37], [2.955, 10.464, 12.335], [6.774, 4.021, 6.349], [9.333, 6.546, 8.112], [0.1, 9.4, 10.347], [2.059, 8.61, 8.617], [1.494, 7.474, 10.955], [5.366, 3.629, 8.43], [9.594, 6.628, 9.73], [2.837, 3.448, 8.99], [5.231, 7.609, 9.365], [8.251, 4.642, 6.149], [4.805, 2.172, 10.463], [8.165, 9.118, 11.092], [4.467, 0.504, 12.301], [6.03, 10.327, 8.554], [4.247, 4.987, 6.386], [6.173, 0.076, 10.122], [10.263, 1.562, 8.637], [1.613, 8.891, 10.148], [8.074, 7.434, 7.557], [4.642, 2.486, 6.131], [9.298, 1.867, 5.865], [9.106, 3.44, 5.427], [2.532, 10.017, 10.838], [2.879, 0.58, 6.039], [5.604, 1.064, 11.295], [5.615, 4.509, 12.192], [4.71, 0.629, 8.013], [7.489, 8.835, 5.444], [1.848, 0.954, 12.942], [4.408, 0.924, 6.423], [8.413, 2.225, 17.447], [1.58, 2.562, 12.974], [7.22, 0.104, 7.5], [0.034, 5.573, 18.59], [5.75, 8.758, 8.317], [9.016, 5.047, 7.538], [2.831, 7.26, 6.483], [6.876, 1.394, 12.213], [0.092, 3.055, 13.215], [1.318, 0.357, 6.419], [1.547, 7.996, 7.209], [1.604, 3.591, 10.047], [5.043, 3.42, 13.287], [2.102, 3.089, 11.509], [7.268, 7.373, 6.124], [4.265, 6.544, 6.806], [4.119, 7.976, 10.498], [5.257, 3.793, 6.818], [1.049, 0.831, 7.956], [7.128, 7.978, 11.567], [5.643, 7.14, 6.164], [7.098, 10.354, 5.888], [4.631, 4.624, 10.85], [1.17, 5.122, 10.118], [0.276, 7.023, 7.492], [9.345, 10.224, 10.921], [5.48, 5.941, 12.927], [0.314, 2.816, 9.476], [8.124, 0.929, 5.227], [0.34, 6.323, 10.767], [2.104, 4.748, 22.109], [0.376, 1.763, 25.343], [0.377, 7.018, 25.341], [5.629, 2.916, 25.764], [2.139, 9.991, 22.195], [9.066, 8.528, 20.359], [9.13, 8.168, 25.766], [9.127, 9.603, 24.237], [0.406, 0.531, 21.642], [9.121, 9.807, 22.092], [2.121, 8.166, 25.767], [7.376, 7.019, 25.346], [7.376, 0.514, 23.756], [3.876, 0.514, 23.754], [2.126, 4.352, 24.244], [5.627, 8.167, 25.773], [9.127, 5.725, 25.714], [5.607, 4.567, 22.034], [5.596, 1.83, 21.745], [8.909, 10.368, 18.218], [8.593, 3.862, 16.095], [3.827, 0.62, 21.626], [7.356, 0.656, 21.686], [2.039, 7.139, 21.343], [7.38, 3.24, 23.95], [3.876, 5.765, 23.759], [0.38, 5.756, 23.761], [1.479, 5.439, 17.873], [0.378, 3.231, 23.952], [3.876, 7.016, 25.345], [5.624, 0.476, 25.711], [2.125, 9.601, 24.236], [0.414, 9.561, 20.253], [0.376, 8.48, 23.943], [2.129, 5.723, 25.716], [5.628, 4.356, 24.24], [0.045, 1.93, 19.366], [5.7, 8.468, 20.328], [3.966, 4.424, 20.044], [5.626, 9.604, 24.242], [9.13, 4.354, 24.243], [7.37, 5.9, 21.596], [0.109, 4.579, 19.953], [9.174, 4.518, 22.065], [10.374, 1.172, 17.333], [5.583, 9.821, 22.061], [2.124, 2.913, 25.772], [3.795, 4.601, 16.031], [3.877, 3.239, 23.955], [9.312, 5.057, 17.65], [5.609, 7.057, 21.792], [3.878, 5.834, 21.541], [10.36, 2.842, 16.079], [9.125, 0.473, 25.71], [3.877, 8.487, 23.957], [0.376, 0.507, 23.758], [4.08, 7.115, 19.76], [9.213, 1.811, 21.808], [7.375, 5.766, 23.762], [7.363, 9.738, 20.287], [0.37, 5.865, 21.652], [9.127, 2.915, 25.769], [5.625, 5.725, 25.714], [5.867, 8.579, 12.451], [7.377, 1.77, 25.339], [9.07, 3.174, 20.386], [7.376, 8.488, 23.955], [2.125, 0.471, 25.708], [3.875, 1.766, 25.34], [5.654, 3.228, 20.254], [5.742, 2.796, 18.155], [10.404, 6.962, 19.453], [2.035, 2.49, 17.28], [1.628, 4.023, 15.945], [3.831, 9.628, 20.203], [9.451, 7.048, 13.822], [2.481, 3.008, 14.286], [1.217, 10.133, 17.209], [7.405, 7.219, 19.998], [5.63, 7.021, 16.087], [6.796, 1.034, 17.981], [9.606, 0.305, 15.618], [8.631, 2.676, 12.248], [3.959, 1.802, 19.84], [4.126, 7.451, 12.497], [7.406, 7.613, 17.17], [7.98, 0.204, 14.514], [3.948, 6.627, 17.088], [9.199, 7.072, 21.807], [7.436, 1.91, 20.003], [2.606, 9.471, 15.877], [2.701, 7.374, 15.53], [3.534, 8.742, 17.524], [7.136, 4.18, 11.816], [6.654, 4.215, 15.796], [2.251, 8.376, 19.662], [5.08, 3.104, 15.304], [7.401, 4.428, 20.164], [9.437, 0.499, 12.346], [6.54, 7.182, 10.263], [6.487, 0.85, 15.852], [9.112, 5.39, 14.832], [7.988, 8.432, 15.343], [8.176, 2.431, 14.265], [6.096, 8.752, 18.187], [2.276, 2.971, 19.575], [9.032, 8.922, 18.197], [1.98, 1.855, 21.377]]}, "structure_after_r2SCAN": {"cell_angstrom": [10.5, 10.5, 31.0], "elements": "O O O O O O Si O O O O Si O Si O O O O O O Si Si O O O Si O O Si Si O O Si O O O Si Si O O O Si O Si O Si O O O O O Si Si Si O O Si Si O Si O Si O Si O O O Si O O O Si O Hf Hf O O Hf O Hf Hf O O Hf O O Hf O O O O O Hf Hf Hf O O O O O O Hf O Hf O O O Hf O Hf O Hf Hf Hf O O Hf O O O O O O Hf O O O O O O O O Hf O O O Hf Hf O O Hf Hf O O O Po O Po O O O O Po O Po O Po Po Po Po O O Po O O O O Po Po O O O O O O O O Po O O", "tags": "011100101001001010101011100101000010110010110100011001110010010011011101122211221122222221111111222122221222111221111121211112221121122121222111111111111111111111111111111111111111", "positions_angstrom": [[5.513, 0.102, 5.54], [9.24, 0.845, 9.716], [10.419, 5.925, 12.211], [7.95, 6.932, 12.426], [1.048, 9.253, 6.303], [4.401, 6.578, 8.428], [4.358, 3.508, 9.664], [0.268, 1.223, 5.499], [2.842, 9.149, 13.139], [9.171, 1.807, 7.485], [7.974, 6.078, 5.37], [2.896, 10.472, 12.229], [6.774, 4.021, 6.349], [9.333, 6.546, 8.112], [0.072, 9.371, 10.318], [2.059, 8.61, 8.617], [1.495, 7.494, 10.937], [5.366, 3.629, 8.43], [9.59, 6.625, 9.724], [2.837, 3.448, 8.99], [5.176, 7.636, 9.379], [8.251, 4.642, 6.149], [4.773, 2.177, 10.439], [8.13, 9.131, 11.064], [4.421, 0.494, 12.275], [6.03, 10.327, 8.554], [4.247, 4.987, 6.386], [6.151, 0.076, 10.118], [10.263, 1.562, 8.637], [1.61, 8.908, 10.128], [8.074, 7.434, 7.557], [4.642, 2.486, 6.131], [9.298, 1.867, 5.865], [9.106, 3.44, 5.427], [2.5, 10.118, 10.697], [2.879, 0.58, 6.039], [5.549, 1.063, 11.269], [5.556, 4.505, 12.167], [4.71, 0.629, 8.013], [7.489, 8.835, 5.444], [1.754, 0.946, 12.808], [4.408, 0.924, 6.423], [8.158, 2.365, 17.246], [1.499, 2.549, 12.863], [7.22, 0.104, 7.5], [-0.368, 5.73, 18.121], [5.75, 8.758, 8.317], [9.016, 5.047, 7.538], [2.831, 7.26, 6.483], [6.858, 1.404, 12.135], [0.012, 3.096, 12.983], [1.318, 0.357, 6.419], [1.547, 7.996, 7.209], [1.598, 3.609, 10.01], [4.949, 3.378, 13.182], [2.115, 3.12, 11.458], [7.268, 7.373, 6.124], [4.265, 6.544, 6.806], [4.102, 8.017, 10.528], [5.257, 3.793, 6.818], [1.049, 0.831, 7.956], [7.096, 7.969, 11.528], [5.643, 7.14, 6.164], [7.098, 10.354, 5.888], [4.604, 4.651, 10.803], [1.184, 5.145, 10.02], [0.276, 7.023, 7.492], [9.323, 10.207, 10.875], [5.463, 5.92, 12.898], [0.296, 2.818, 9.483], [8.124, 0.929, 5.227], [0.373, 6.327, 10.716], [1.691, 4.624, 21.457], [-0.044, 1.709, 24.773], [-0.043, 6.964, 24.771], [5.209, 2.862, 25.194], [1.765, 9.879, 21.517], [8.661, 8.581, 19.858], [8.71, 8.114, 25.196], [8.707, 9.549, 23.667], [-0.034, 0.62, 21.063], [8.652, 9.804, 21.569], [1.701, 8.112, 25.197], [6.956, 6.966, 24.776], [6.956, 0.46, 23.186], [3.456, 0.46, 23.184], [1.706, 4.298, 23.674], [5.207, 8.114, 25.203], [8.707, 5.672, 25.144], [5.196, 4.561, 21.49], [5.198, 1.843, 21.272], [8.572, 10.448, 17.634], [8.298, 3.924, 15.757], [3.433, 0.664, 21.078], [6.935, 0.669, 21.169], [1.616, 7.092, 20.883], [6.96, 3.186, 23.379], [3.456, 5.711, 23.189], [-0.04, 5.703, 23.191], [1.076, 5.596, 17.421], [-0.042, 3.177, 23.382], [3.456, 6.962, 24.775], [5.204, 0.422, 25.141], [1.705, 9.547, 23.666], [-0.134, 9.689, 19.718], [-0.044, 8.427, 23.373], [1.709, 5.67, 25.145], [5.208, 4.303, 23.67], [-0.297, 1.961, 19.175], [5.298, 8.51, 19.783], [3.617, 4.611, 19.456], [5.206, 9.55, 23.672], [8.71, 4.3, 23.673], [6.958, 5.919, 21.047], [-0.356, 4.672, 19.424], [8.727, 4.509, 21.522], [10.193, 1.346, 17.11], [5.192, 9.796, 21.518], [1.704, 2.859, 25.202], [3.582, 4.495, 15.972], [3.457, 3.185, 23.385], [8.859, 5.305, 17.237], [5.225, 7.07, 21.27], [3.456, 5.956, 20.995], [10.131, 3.056, 15.887], [8.705, 0.419, 25.14], [3.457, 8.434, 23.386], [-0.044, 0.453, 23.188], [3.626, 7.295, 19.35], [8.742, 1.832, 21.333], [6.955, 5.712, 23.192], [6.954, 9.834, 19.678], [-0.031, 5.945, 21.113], [8.707, 2.862, 25.199], [5.205, 5.672, 25.144], [5.897, 8.591, 12.466], [6.957, 1.716, 24.769], [8.624, 3.215, 19.89], [6.956, 8.434, 23.385], [1.705, 0.417, 25.138], [3.455, 1.712, 24.77], [5.225, 3.269, 19.77], [5.342, 2.712, 17.631], [10.05, 7.102, 18.996], [1.682, 2.697, 17.173], [1.408, 4.142, 15.713], [3.596, 9.866, 19.492], [9.494, 7.079, 13.651], [2.339, 2.973, 14.201], [0.954, 10.35, 17.288], [6.998, 7.272, 19.466], [5.449, 7.311, 15.367], [6.527, 1.015, 17.591], [9.698, 0.482, 15.269], [8.55, 2.74, 12.063], [3.511, 2.035, 19.469], [4.144, 7.477, 12.574], [7.074, 7.67, 16.644], [8.016, 0.264, 14.238], [3.817, 6.712, 16.458], [8.775, 7.076, 21.294], [6.984, 1.98, 19.556], [1.648, 9.405, 15.509], [2.793, 6.987, 14.811], [2.612, 8.38, 17.106], [7.087, 4.182, 11.747], [6.346, 4.247, 15.556], [1.9, 8.618, 19.192], [4.807, 3.025, 15.209], [6.97, 4.487, 19.594], [9.414, 0.512, 12.28], [6.496, 7.176, 10.24], [6.458, 0.928, 15.494], [9.02, 5.436, 14.583], [7.972, 8.57, 15.008], [8.119, 2.555, 14.055], [5.638, 8.723, 17.621], [1.872, 3.237, 19.419], [8.627, 9.015, 17.713], [1.619, 1.841, 21.056]]}, "run_times": ["melt and quench of 2 cells with the learned potential PET-MAD, 64 runs (180 atoms): 2,282 to 5,614 s each on 4 vCPUs (AMD EPYC, Intel Xeon).", "r²SCAN relaxation, 125 runs (180 atoms): 620 to 2,383 s each on 16 vCPUs (AMD EPYC, Intel Xeon).", "HSE06 single point, 4 runs (180 atoms): 995 to 1,113 s each on 16 vCPUs (AMD EPYC)."]}